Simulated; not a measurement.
{"formula": "BiVO4", "space_group": "I4_1/amd", "property": "the elastic constants, and the bulk, shear and Young's moduli", "method": {"name": "small strains, starting from the crystal as relaxed in r²SCAN+D4", "program": "our DFT code", "run_in": "r²SCAN+D4", "as_run": ["Our DFT code strained the relaxed crystal, in r²SCAN+D4."], "in_general": "The cell is strained slightly along each independent direction, its atoms are relaxed, and the elastic constants are read from the stresses, in the ground state's own method and magnetic order. The moduli are Hill's means for a dense polycrystal at 0 K. They say how a perfect crystal gives at first, and nothing of when it yields or breaks. Our DFT code, VASP or ABINIT gives the forces and stresses, and our own scripts fit the constants to them. Outside our DFT code they also relax the atoms, and they correct VASP's stress for its cutoff."}, "notes": ["Our DFT code strained the relaxed crystal, in r²SCAN+D4."], "caution": "Some of these results are doubtful; see the notes after them.", "values": {"bulk_modulus_in_GPa": 128, "shear_modulus_in_GPa": 38, "Young's_modulus_in_GPa": 104}, "structure": {"origin_choice": 2, "cell": {"a": 7.279, "c": 6.435}, "sites": [["Bi", "4a", 0, 0.75, 0.125], ["V", "4b", 0, 0.25, 0.375], ["O", "16h", 0, 0.0685, 0.206]], "relaxed_in": "r²SCAN+D4", "starting_structure": "a measured one from the Crystallography Open Database"}, "notes_on_the_results": {"notes": ["Elastic constants in GPa (atoms relaxed under strains of about 1%, x along a and y in the plane of a and b): C₁₁ = 214, C₁₂ = 47.2, C₁₃ = 92.4, C₃₃ = 290, C₄₄ = 38.2, C₆₆ = 9.0.", "A polycrystal, by Hill's mean: bulk modulus 128 GPa, shear modulus 37.9 GPa, Young's modulus 104 GPa, Poisson's ratio 0.36. The crystal is so anisotropic that the mean is only a rough guide, since Reuss's and Voigt's bounds put the shear modulus between 26.5 and 49.4 GPa.", "A scan of these strained cells with the program dftd4 found no sharp step in D4."]}, "run_times": {"this_calculation": ["Our DFT code, r²SCAN+D4 relaxation in a fixed cell for the elastic constants, 4 runs (12 atoms, 5×5×5 k-mesh): from 17 s (4 steps) to 37 s (6 steps) on 16 vCPUs, summing to 1.8 min.", "Our DFT code, r²SCAN+D4 relaxation in a fixed cell for the elastic constants (12 atoms, 5×5×5 k-mesh, 1 step): 11 s on 4 vCPUs (Intel Xeon).", "dftd4, D4 dispersion coefficients under strain (12 atoms): 2 s on 4 vCPUs (Intel Xeon).", "Together these used 29 vCPU-minutes."]}}